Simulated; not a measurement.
{"material": "amorphous Si₂₆Te₇₄", "family": "selector and phase-change alloys", "design": {"base": "Te", "second": "Si", "second_percent": 26, "third": null, "third_percent": 0, "fourth": null, "fourth_percent": 0}, "nominal_atomic_percent": {"Si": 26.0, "Te": 74.0}, "method": "One cell of this glass, which learned potentials quenched from the melt and DFT then relaxed. One cell's values scatter about the glass's. The melts were cooled under a load, which was chosen to bring six trial glasses near their measured densities. So fast a quench leaves more disorder than a real glass has, and the composition may really crystallise or unmix. VASP then calculated the cells in r²SCAN+rVV10 at one k-point, without spin. A cell counts as relaxed if no force is over 0.15 eV/Å. A learned potential proposes how the ions follow a strain or a field, and directions in which it slides are pinned. That can leave one cell's modulus a fifth too high. The moduli are Voigt's averages, an upper bound. Neighbours are counted within 0.4 Å of the sum of their covalent radii but not across four-membered rings, and their means are over the atoms. The mean bond length averages each kind of bond's median. The formation energy is from the elements' crystals and molecules, whose runs had their own cutoff and k-meshes, with no correction. The electrons' responses are plain r²SCAN's. The spectrum is of independent electrons on a finer mesh, with the empty bands raised by HSE06's shift. Tauc's line is fitted where α is 100,000 to 400,000 per cm. The index is at 1550 nm, from that spectrum alone. The index leaves out the defects' absorption, below the Tauc gap or under 0.25 eV in r²SCAN. A nearly gapless cell's index can be a fifth from the others'.", "check_against_measurements": {"summary": "Against measurements on chalcogenide films and glasses, this method's mean error, and its root-mean-square error in a change, were: density 3% low and 4% (32 cases, and 1 with no value); Young's modulus 14% low and 20% (32 cases); index 7% high and 11% (18 cases); dielectric constant κ 4% high and 24% (8 cases, and 2 with no value); Tauc gap 22% low and 29% (27 cases). Over amorphous materials of all sorts, they were 1% high and 2% for 50 bond lengths, and 1% high and 13% for 53 coordination numbers. Between like materials the Tauc gap did no better than predicting no change. There were too few cases to judge dielectric constant κ. No formation energy or thermal conductivity was compared.", "properties": {"density": {"bar": "met", "least_change_taken_as_resolved": "10%"}, "Young's modulus": {"bar": "missed, with an error in a change of 20%, against a bar of 13% and 44% for predicting no change", "least_change_taken_as_resolved": "22%"}, "refractive index": {"bar": "missed, with an error in a change of 11%, against a bar of 3.5% and 22% for predicting no change", "least_change_taken_as_resolved": "13%"}, "mean bond length": {"bar": "missed, with an error in a change of 2.7% among films, against a bar of 2% and 22% for predicting no change", "least_change_taken_as_resolved": "4%"}, "mean coordination number": {"bar": "missed, with an error in a change of 13% (15% among films), against a bar of 10% and 69% for predicting no change", "least_change_taken_as_resolved": "17%"}}, "failed": {"Tauc gap, between like materials": "an error in a change of 29%, against a bar of 9% and 24% for predicting no change"}}, "atoms_in_the_cell": {"Si": 26, "Te": 74}, "density_g_per_cm3": 4.642, "youngs_modulus_gpa": 17.968, "mean_coordination": 2.54, "mean_bond_length_angstrom": 2.585, "formation_energy_ev_per_atom": 0.034, "bulk_modulus_gpa": 13.172, "shear_modulus_gpa": 7.059, "failures": [], "structure_from_the_learned_potential": {"cubic_cell_side_angstrom": 15.356, "positions_angstrom": {"Si": [[11.452, 11.784, 8.934], [4.251, 4.312, 3.902], [2.059, 10.958, 0.091], [9.984, 12.213, 5.392], [4.32, 5.583, 12.75], [14.172, 7.398, 13.087], [0.848, 14.987, 4.037], [11.254, 7.28, 2.938], [13.114, 1.196, 11.766], [9.301, 3.23, 7.556], [12.373, 4.956, 6.042], [8.697, 14.269, 3.338], [6.485, 10.182, 6.139], [12.89, 13.278, 10.065], [4.488, 11.942, 13.699], [4.045, 2.453, 11.028], [8.064, 11.417, 12.757], [13.365, 4.33, 12.638], [4.203, 7.368, 4.889], [6.995, 7.238, 11.289], [0.994, 12.69, 1.248], [5.991, 1.532, 8.187], [2.356, 2.968, 4.426], [0.414, 0.611, 1.975], [14.007, 9.789, 0.976], [7.059, 13.857, 0.234]], "Te": [[13.997, 0.238, 5.1], [0.869, 8.053, 11.872], [5.188, 14.781, 9.424], [5.918, 8.395, 7.786], [1.304, 3.018, 2.08], [13.879, 12.329, 0.861], [9.499, 4.732, 0.459], [5.849, 12.542, 6.696], [9.019, 10.046, 6.252], [8.395, 2.977, 5.205], [9.356, 1.142, 2.335], [1.908, 14.83, 0.306], [8.373, 1.45, 9.053], [4.63, 6.793, 10.579], [2.883, 0.616, 5.172], [0.992, 8.818, 0.869], [2.694, 7.783, 6.864], [2.835, 0.281, 10.629], [13.352, 0.562, 1.811], [3.115, 6.328, 2.859], [5.703, 2.973, 2.313], [11.705, 2.572, 13.387], [7.082, 7.857, 13.755], [11.682, 0.135, 9.993], [5.246, 14.334, 13.936], [8.769, 5.577, 8.331], [7.975, 9.02, 9.816], [9.217, 8.42, 2.053], [8.689, 0.402, 15.095], [8.823, 14.395, 5.851], [14.054, 4.579, 4.194], [10.331, 12.365, 2.906], [13.289, 5.788, 8.221], [0.794, 4.109, 6.06], [6.32, 13.798, 2.643], [7.785, 6.034, 2.16], [11.748, 2.712, 7.1], [15.162, 13.426, 8.876], [4.519, 10.804, 0.601], [4.568, 3.496, 8.771], [12.946, 9.155, 3.268], [6.16, 4.078, 13.825], [0.159, 10.942, 6.623], [5.676, 5.464, 5.639], [12.019, 5.288, 1.572], [2.98, 11.052, 9.59], [3.095, 11.82, 6.923], [3.891, 3.216, 0.216], [0.563, 8.474, 5.272], [8.5, 5.203, 11.098], [11.812, 9.427, 9.779], [8.162, 11.587, 15.256], [14.737, 14.924, 12.805], [0.484, 9.671, 9.292], [9.028, 12.528, 9.205], [13.318, 12.584, 12.452], [14.554, 3.024, 10.808], [6.253, 1.904, 12.155], [12.228, 6.401, 11.782], [9.515, 9.366, 12.412], [12.615, 8.894, 14.451], [13.39, 8.474, 7.594], [2.461, 3.918, 12.383], [2.061, 11.731, 13.023], [9.187, 13.479, 11.819], [10.482, 6.429, 5.244], [12.212, 12.185, 6.555], [1.501, 12.554, 3.732], [5.773, 10.942, 11.776], [5.411, 9.386, 3.971], [14.927, 5.316, 14.376], [4.327, 7.283, 14.536], [15.079, 0.55, 7.7], [6.063, 1.474, 5.619]]}}, "structure_relaxed_by_dft": {"cubic_cell_side_angstrom": 15.381, "positions_angstrom": {"Si": [[11.507, 11.812, 8.888], [4.254, 4.307, 3.912], [2.07, 10.935, 0.162], [9.895, 12.219, 5.358], [4.384, 5.564, 12.799], [14.181, 7.395, 13.121], [0.852, 15.025, 4.084], [11.269, 7.267, 2.957], [13.227, 1.145, 11.706], [9.38, 3.323, 7.579], [12.469, 4.962, 6.093], [8.636, 14.381, 3.331], [6.368, 10.214, 6.154], [12.968, 13.269, 10.015], [4.512, 11.948, 13.702], [4.017, 2.459, 11.042], [8.077, 11.5, 12.715], [13.499, 4.269, 12.635], [4.104, 7.38, 4.909], [7.023, 7.248, 11.308], [1.004, 12.661, 1.323], [6.052, 1.616, 8.219], [2.397, 2.921, 4.431], [0.418, 0.571, 2.005], [14.012, 9.782, 0.952], [7.044, 13.914, 0.214]], "Te": [[14.053, 0.3, 5.177], [0.879, 8.175, 11.997], [5.415, 14.927, 9.647], [5.852, 8.43, 7.82], [1.321, 2.983, 2.082], [13.927, 12.319, 0.82], [9.59, 4.792, 0.321], [5.737, 12.568, 6.797], [8.909, 10.052, 6.182], [8.518, 3.098, 5.202], [9.31, 1.231, 2.349], [1.953, 14.79, 0.384], [8.433, 1.557, 9.08], [4.682, 6.697, 10.583], [2.998, 0.557, 5.063], [0.962, 8.786, 0.877], [2.519, 7.729, 6.836], [2.916, 0.221, 10.591], [13.372, 0.516, 1.882], [3.095, 6.298, 2.852], [5.677, 2.921, 2.32], [11.855, 2.499, 13.372], [7.084, 7.857, 13.785], [11.764, 0.105, 9.951], [5.23, 14.364, 13.934], [8.892, 5.658, 8.417], [7.99, 9.029, 9.793], [9.156, 8.313, 2.106], [8.677, 0.42, 15.121], [8.674, 14.354, 5.869], [14.09, 4.458, 4.211], [10.321, 12.518, 2.896], [13.506, 5.982, 8.139], [0.795, 3.998, 6.087], [6.276, 13.855, 2.61], [7.818, 5.869, 2.113], [11.831, 2.772, 7.253], [15.271, 13.476, 8.903], [4.558, 10.781, 0.576], [4.457, 3.459, 8.736], [12.838, 9.281, 3.204], [6.179, 4.047, 13.89], [0.033, 11.023, 6.778], [5.638, 5.528, 5.659], [12.002, 5.175, 1.69], [2.858, 10.703, 9.756], [3.026, 11.983, 7.282], [3.888, 3.206, 0.207], [0.456, 8.582, 5.224], [8.575, 5.245, 11.166], [11.99, 9.444, 9.677], [8.122, 11.637, 15.229], [14.819, 14.866, 12.742], [0.263, 9.669, 9.456], [9.084, 12.541, 9.214], [13.38, 12.54, 12.393], [14.704, 2.976, 10.79], [6.252, 1.927, 12.117], [12.302, 6.313, 11.796], [9.564, 9.5, 12.32], [12.595, 8.808, 14.503], [13.352, 8.601, 7.248], [2.467, 3.93, 12.443], [2.061, 11.715, 13.115], [9.177, 13.579, 11.792], [10.588, 6.483, 5.313], [12.151, 12.231, 6.474], [1.399, 12.551, 3.811], [5.768, 10.973, 11.751], [5.21, 9.473, 4.024], [15.017, 5.338, 14.379], [4.338, 7.404, 14.47], [15.273, 0.595, 7.714], [6.164, 1.61, 5.641]]}}, "run_times": ["melt and quench on a learned NEP in LAMMPS, and an anneal on PET-MAD-S 1.6, 6 runs (100 atoms): 993 to 1,382 s each on 4 vCPUs (AMD EPYC).", "r²SCAN+rVV10 relaxation in VASP, 6 runs (100 atoms): 859 to 2,470 s each on 16 vCPUs (AMD EPYC, Intel Xeon).", "r²SCAN response to a field in VASP, with no result, 3 runs: 78 to 95 s each on 16 vCPUs (Intel Xeon).", "r²SCAN+rVV10 elastic constants in VASP, 6 runs (100 atoms): 803 to 1,600 s each on 16 vCPUs (AMD EPYC, Intel Xeon).", "HSE06 levels in VASP, 4 runs (100 atoms): 147 to 235 s each on 16 vCPUs (AMD EPYC, Intel Xeon).", "r²SCAN optical spectrum in VASP, 4 runs (100 atoms): 489 to 866 s each on 16 vCPUs (AMD EPYC, Intel Xeon).", "r²SCAN response to a field in VASP (100 atoms): 3,087 s on 16 vCPUs (AMD EPYC).", "r²SCAN+rVV10 force constants in VASP (100 atoms): 607 s on 16 vCPUs (Intel Xeon)."]}